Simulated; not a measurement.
{"formula": "ZnSiP", "space_group": "C2/m", "property": "relaxed structure and formation energy", "method": {"name": "r²SCAN", "program": "dft", "known_error": "On compounds other than oxides and halides in our tests, it missed measured formation enthalpies by 0.06 eV per atom and volumes by 1.6% on average. Its competing phases and elements may have used any of our builds. Put on one zero, their energies agreed within 0.13 meV per atom in nine of ten, but about one magnetic run in fifty ended in another state."}, "notes": ["A learned potential took the relaxation's first steps, and DFT finished it. No distortion of lower symmetry was looked for, except any that an order of spins or orbitals brings, so the crystal may be unstable against one.", "The hull is built from a list of measured and predicted phases of these elements, in the same method. Most of those were relaxed by a learned potential and then loosely by DFT, which in a few left the potential's cell as it was.", "The formation energy is relative to hcp Zn, diamond Si and black P (measured enthalpies usually start from red P or else from white P, which lies higher).", "Our list of phases has no other structure of this formula, so none was compared."], "caution": "Some of these results are doubtful; see the notes after them.", "structure": {"cell": {"a": 6.854, "b": 3.959, "c": 8.396, "beta": 92.2}, "sites": [["Zn", "4i", 0.2197, 0, 0.3717], ["Si", "4i", 0.1636, 0, 0.9537], ["P", "4i", 0.1156, 0, 0.6831]], "relaxed_in": "r²SCAN", "before_relaxation": {"source": "a calculated one from the Alexandria database", "space_group": "C2/m", "cell": {"a": 6.923, "b": 3.994, "c": 8.419, "beta": 92.41}, "sites": [["Zn", "4i", 0.2216, 0, 0.3706], ["Si", "4i", 0.1633, 0, 0.9544], ["P", "4i", 0.1136, 0, 0.6829]]}}, "values": {"formation_energy_eV_per_atom": -0.178, "energy_above_hull_meV_per_atom": 91, "cohesive_energy_eV_per_atom": 3.35, "band_gap_eV": 0.19, "gap_is_direct": false, "least_direct_gap_eV": 0.28, "density_g_per_cm3": 3.63, "volume_Å3_per_atom": 18.97, "magnetic_order": "none", "dimensions_of_bonding": 3, "is_polar": false, "nearest_neighbours_Å": {"Si–P": 2.28, "Zn–P": 2.33}, "neighbours": {"Zn": "4 P (3 at 2.33 and 1 at 2.74 Å) and 2 Zn at 2.94 Å [ZnP₄, with angles of 84, 110 and 116°]", "Si": "1 P at 2.28 Å and 3 Si (1 at 2.40 and 2 at 2.42 Å)", "P": "1 Si at 2.28 Å and 4 Zn (3 at 2.33 and 1 at 2.74 Å)"}, "shortest_distances_of_other_pairs_Å": {"Zn–Si": 3.49}, "lowest_mixture_of_other_formulas": [{"formula": "ZnSiP2", "space_group": "I-42d", "share_of_atoms": 0.667, "formation_energy_eV_per_atom": -0.404, "structure_is_from": "the Materials Project"}, {"formula": "Si", "share_of_atoms": 0.167}, {"formula": "Zn", "share_of_atoms": 0.167}], "energy_above_that_mixture_meV_per_atom": 91}, "notes_on_the_results": {"notes": ["With a gap as narrow as this crystal's, r²SCAN can put the wrong valley lowest, as it does in Ge.", "Through its 4 P, Zn shares edges with 3 Zn, and corners with 6 Zn (Zn–P–Zn 116°). That count leaves out Si.", "No moments survive from a start with parallel spins.", "The band gap is indirect, from the zone-boundary point k = (0, 0, 0.5) to a point near k = (0.88, 0, 0.07). The least direct gap lies at the zone-boundary point k = (0, 0, 0.5). Here k is in the reciprocal axes of the conventional cell.", "In r²SCAN, a gap as narrow as this crystal's is often half the real one, or less."]}, "run_times": {"relaxation_and_ground_state": ["The learned potential PET-MAD, first guess at the structure, which DFT may not use (6 atoms): 10 s on 4 vCPUs (Intel Xeon).", "r²SCAN single point, 5 runs (6 atoms): from 5 s (120 k-points, light settings) to 11 s (384 k-points) on 4 vCPUs (AMD EPYC), summing to 42 s.", "r²SCAN relaxation (6 atoms, 180 k-points, 8 steps): 18 s on 4 vCPUs (AMD EPYC).", "r²SCAN single point with band energies (6 atoms, 192 k-points, bands at 288 k-points): 8 s on 16 vCPUs (AMD EPYC).", "r²SCAN single point with band energies, 2 runs (6 atoms, 192 k-points): 6 s (bands at 28 k-points) and 7 s (bands at 11 k-points) on 4 vCPUs (AMD EPYC).", "Together these used 7.7 vCPU-minutes."]}}